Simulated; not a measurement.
{"material": "amorphous SiO₂/largely crystalline HfO₂ with an oxide layer of 75% Zr and 25% Pm", "family": "dipole layers between amorphous silica and largely crystalline hafnia", "design": {"dopant": "Zr", "codopant": "Pm", "share": 25}, "added_cations_1e14_per_cm2": {"Pm": 1.81, "Zr": 5.44}, "method": "Learned potentials made this structure. NEP89 quenched the two films, and PET-MAD relaxed them, and then, with every mass set to 25 u, melted the middle of the stack at 5000 K, held it at 3200 K for 4.5 ps, cooled it to 1400 K in 9 ps and then to 100 K, and relaxed it. r²SCAN in our DFT code at 500 eV (PAW, Γ point, dipole correction) then relaxed it for up to 12 steps, towards 0.12 eV/Å. Atoms tagged 0 stayed where the potentials put them, and those tagged 2 moved as one body. The undoped stacks' and crystalline oxides' values were calculated beforehand in our DFT code, with the same PAW files. A threshold shift is the vacuum step of a blank, which is the same stack with a layer of HfO₂, less this stack's. The learned potential is poor for open 4f shells, so it melted La in place of Pm, and only the DFT relaxation tells the two apart. There Pm is trivalent, with its 4f electrons held in the core, so their levels are left out of the gap.", "check_against_measurements": "This method missed its check: for six elements, differences between mean shifts were 0.32 V off, where 0.25 was allowed and predicting no change gives 0.44. That supports a large change's direction, and not its size. The other quantities are unchecked. No measured shift was compared for Pm. No measured shift was compared for Zr.", "limits": "There is no silicon channel, gate metal or fixed charge, and the layer was put at the interface by hand. The potentials have no explicit long-range electrostatics. PET-MAD's energies favour large dipoles more than r²SCAN's do, so it probably exaggerates differences between layers. The slab's free faces can set its gap. The melt's height is fixed by an assumed volume for each oxide, which the added thickness mostly repeats.", "note": "This is one small glass. Its step scatters from glass to glass by 0.6 to 1.2 V, depending on the layer, so only the mean of many is a prediction. A state's shares are as our DFT code divides it among the atoms, and another division would give other shares.", "caution": "Some of these results are doubtful; see the notes after them.", "zero_of_the_shifts": "The blank only adds HfO₂ to HfO₂, which should shift nothing, yet its vacuum step lies 0.26 ± 0.05 V from that of the stack with no layer, for an unknown cause. So the zero of these shifts is unsure by about that much, and those from the blank were mostly more negative than the measured ones. This layer's mean shift is negative from the blank and positive from the stack with no layer, so the calculation doesn't show which way it moves a threshold.", "threshold_shift_of_all_cells_V": {"mean": -0.224, "standard_error": 0.069, "cells": 126, "mean_from_the_stack_with_no_layer": 0.037}, "r2SCAN": {"vacuum_step_hafnia_less_silica_eV": -0.25, "slab_gap_eV": 4.025, "highest_filled_state_shares": {"Si": 0.0, "O": 0.96, "Hf": 0.04, "Zr": 0.0, "Pm": 0.0}, "lowest_empty_state_shares": {"Si": 0.02, "O": 0.39, "Hf": 0.17, "Zr": 0.38, "Pm": 0.03}, "threshold_shift_V": -0.711, "largest_force_left_eV_per_angstrom": 0.069, "dopants": {"Pm": {"effective_coordination_number": 5.84, "oxygen_bond_angstrom": 2.428, "share_of_its_oxygens_on_Si": 0.23, "share_of_its_oxygens_on_Hf": 0.85}, "Zr": {"effective_coordination_number": 5.01, "oxygen_bond_angstrom": 2.063, "share_of_its_oxygens_on_Si": 0.3, "share_of_its_oxygens_on_Hf": 0.7}}, "Si_O_Si_bridges": 42, "oxygens_on_one_Si": 12, "O_O_bonds": 0}, "structure_from_the_learned_potentials": {"cell_angstrom": [10.5, 10.5, 29.0], "elements": "Si O Si O O Si Si O Si O O O O Si O Si O O O O Si O Si O O Si Si Si O O O O Si O O Si O O O Si O O O Si O Si O O O O O O O Si Si O O O O O O O Si Si Si O Si O O Si O O Hf Hf Hf Hf Hf O O O Hf Hf O Hf Hf O O O O O O Hf O O O O O O Hf Hf O Hf O O O O O O Hf O O O Hf O Hf O Hf Hf O O O O O Hf O Hf O O O O O Hf Hf O Hf Hf O O O O O O O O O O Zr O O Pm O Zr O O O O Zr Zr O O Pm O O Zr O O Zr", "tags": "11110010100100000000010111100001010100101010001010110011000111111111001122212222211122112112121211111212111212122212112122121212122112212111212211111111111111111111111", "positions_angstrom": [[7.943, 5.226, 8.612], [3.177, 0.952, 16.229], [5.224, 4.657, 12.431], [6.615, 9.959, 12.914], [0.617, 8.298, 5.635], [5.634, 7.336, 8.316], [7.93, 5.114, 11.551], [6.863, 6.361, 8.765], [3.373, 2.744, 10.832], [8.092, 10.269, 7.711], [0.619, 5.64, 5.771], [4.864, 7.983, 9.583], [3.835, 1.949, 5.145], [0.667, 4.243, 6.601], [4.625, 6.351, 7.49], [8.202, 0.136, 6.117], [4.425, 3.103, 7.386], [7.179, 9.641, 5.305], [0.771, 4.534, 8.199], [8.822, 2.155, 8.346], [4.677, 1.736, 8.225], [6.354, 5.529, 11.738], [8.435, 2.931, 6.979], [2.461, 9.251, 9.656], [5.114, 7.913, 18.46], [3.549, 7.225, 13.064], [5.024, 9.807, 12.929], [1.352, 7.004, 6.231], [7.817, 1.752, 5.994], [5.42, 7.312, 5.143], [9.778, 3.491, 6.279], [3.926, 1.775, 9.664], [3.579, 0.453, 5.788], [9.373, 1.357, 12.379], [2.006, 3.444, 6.168], [3.718, 8.669, 10.499], [9.753, 10.49, 5.636], [1.272, 7.04, 7.864], [2.524, 2.002, 11.996], [5.799, 8.831, 5.71], [4.379, 9.839, 11.419], [2.869, 7.014, 5.682], [4.096, 5.643, 13.141], [7.788, 0.97, 8.76], [6.238, 1.427, 8.549], [0.658, 9.84, 6.133], [9.291, 6.122, 8.322], [2.009, 0.063, 5.578], [10.432, 8.252, 9.67], [0.725, 9.852, 7.742], [9.292, 9.458, 12.263], [8.158, 0.442, 10.241], [3.978, 0.544, 7.366], [3.627, 3.347, 5.99], [0.125, 6.787, 8.983], [0.178, 3.473, 10.79], [5.976, 8.555, 7.303], [4.214, 4.76, 5.392], [7.401, 4.099, 7.502], [0.554, 2.356, 14.38], [8.082, 4.504, 10.039], [4.644, 3.525, 11.483], [6.705, 3.185, 14.944], [1.068, 4.377, 9.808], [9.454, 0.184, 11.201], [3.125, 7.517, 11.509], [0.903, 9.525, 9.307], [5.433, 3.113, 16.02], [4.566, 9.791, 5.227], [4.319, 6.324, 5.887], [5.774, 3.91, 13.771], [2.586, 3.936, 10.051], [6.894, 4.47, 22.325], [9.482, 2.717, 23.423], [4.231, 9.72, 23.416], [4.271, 4.664, 15.341], [9.484, 9.717, 23.421], [8.335, 0.971, 23.849], [5.485, 6.218, 21.84], [2.763, 6.219, 22.036], [1.648, 4.47, 22.327], [5.807, 6.279, 19.701], [4.0, 3.065, 19.094], [2.561, 4.515, 18.625], [9.481, 6.216, 23.423], [5.525, 4.473, 23.8], [1.457, 6.346, 18.282], [1.249, 4.519, 20.152], [0.275, 7.972, 23.789], [7.002, 7.899, 20.249], [0.363, 4.913, 13.8], [1.648, 7.971, 22.32], [3.838, 5.93, 19.366], [8.333, 4.47, 23.851], [8.802, 9.778, 15.306], [0.274, 4.466, 23.797], [8.185, 6.908, 16.583], [0.63, 9.408, 17.341], [0.087, 6.416, 19.729], [3.048, 1.32, 18.331], [1.533, 1.088, 20.043], [6.897, 7.965, 22.321], [9.213, 5.162, 19.132], [2.76, 2.722, 22.04], [6.906, 0.913, 20.168], [6.442, 5.704, 17.913], [1.571, 8.002, 20.203], [0.236, 2.712, 21.841], [6.067, 2.592, 19.395], [8.015, 6.216, 22.029], [9.506, 0.365, 19.379], [5.482, 2.728, 21.84], [6.898, 0.97, 22.322], [2.76, 9.721, 22.028], [0.735, 9.771, 19.487], [5.524, 0.972, 23.788], [8.222, 0.151, 13.734], [7.878, 9.65, 19.607], [8.334, 7.963, 23.849], [2.919, 3.388, 14.5], [8.01, 2.722, 22.035], [3.084, 7.974, 23.846], [10.151, 4.242, 16.806], [4.231, 2.722, 23.426], [5.255, 6.338, 15.533], [1.645, 0.97, 22.322], [0.306, 0.174, 10.301], [3.084, 0.968, 23.847], [9.621, 8.219, 19.182], [0.233, 9.721, 21.836], [5.525, 7.97, 23.792], [9.294, 8.564, 16.822], [8.237, 4.828, 17.326], [3.084, 4.473, 23.857], [4.233, 6.221, 23.425], [1.043, 4.029, 15.478], [5.484, 9.716, 21.833], [0.029, 7.761, 15.304], [1.636, 2.738, 17.908], [6.503, 4.428, 20.242], [0.24, 6.215, 21.842], [2.735, 4.852, 16.572], [0.274, 0.965, 23.795], [8.007, 9.717, 22.039], [4.656, 8.314, 13.48], [7.032, 1.612, 14.706], [3.076, 7.793, 18.529], [7.57, 9.271, 17.73], [2.247, 7.323, 13.975], [10.12, 2.723, 19.428], [7.636, 3.04, 18.234], [10.171, 3.308, 12.696], [7.857, 4.116, 15.442], [0.762, 5.933, 10.227], [5.142, 1.113, 18.016], [2.762, 9.833, 18.749], [2.489, 1.427, 13.966], [6.148, 7.621, 16.739], [8.861, 6.362, 11.846], [5.699, 9.418, 15.854], [10.494, 7.333, 12.935], [1.634, 10.146, 14.116], [8.295, 3.891, 12.562], [5.206, 0.746, 16.027], [4.412, 0.524, 13.85], [3.159, 7.981, 16.595], [1.701, 8.802, 15.584]]}, "structure_after_r2SCAN": {"cell_angstrom": [10.5, 10.5, 29.0], "elements": "Si O Si O O Si Si O Si O O O O Si O Si O O O O Si O Si O O Si Si Si O O O O Si O O Si O O O Si O O O Si O Si O O O O O O O Si Si O O O O O O O Si Si Si O Si O O Si O O Hf Hf Hf Hf Hf O O O Hf Hf O Hf Hf O O O O O O Hf O O O O O O Hf Hf O Hf O O O O O O Hf O O O Hf O Hf O Hf Hf O O O O O Hf O Hf O O O O O Hf Hf O Hf Hf O O O O O O O O O O Zr O O Pm O Zr O O O O Zr Zr O O Pm O O Zr O O Zr", "tags": "11110010100100000000010111100001010100101010001010110011000111111111001122212222211122112112121211111212111212122212112122121212122112212111212211111111111111111111111", "positions_angstrom": [[7.941, 5.228, 8.597], [3.155, 0.943, 16.049], [5.209, 4.619, 12.333], [6.587, 9.85, 12.829], [0.617, 8.298, 5.635], [5.634, 7.336, 8.316], [7.913, 5.074, 11.503], [6.863, 6.361, 8.765], [3.347, 2.727, 10.79], [8.092, 10.269, 7.711], [0.619, 5.64, 5.771], [4.878, 7.999, 9.563], [3.835, 1.949, 5.145], [0.667, 4.243, 6.601], [4.625, 6.351, 7.49], [8.202, 0.136, 6.117], [4.425, 3.103, 7.386], [7.179, 9.641, 5.305], [0.771, 4.534, 8.199], [8.822, 2.155, 8.346], [4.677, 1.736, 8.225], [6.338, 5.5, 11.655], [8.435, 2.931, 6.979], [2.451, 9.229, 9.6], [5.077, 7.933, 18.238], [3.492, 7.164, 12.944], [4.994, 9.751, 12.86], [1.352, 7.004, 6.231], [7.817, 1.752, 5.994], [5.42, 7.312, 5.143], [9.778, 3.491, 6.279], [3.882, 1.749, 9.628], [3.579, 0.453, 5.788], [9.364, 1.3, 12.352], [2.006, 3.444, 6.168], [3.698, 8.651, 10.444], [9.753, 10.49, 5.636], [1.272, 7.04, 7.864], [2.486, 1.993, 11.934], [5.799, 8.831, 5.71], [4.332, 9.821, 11.364], [2.869, 7.014, 5.682], [4.056, 5.589, 13.019], [7.788, 0.97, 8.76], [6.238, 1.427, 8.549], [0.658, 9.84, 6.133], [9.288, 6.12, 8.298], [2.009, 0.063, 5.578], [10.411, 8.244, 9.647], [0.725, 9.852, 7.742], [9.302, 9.38, 12.221], [8.16, 0.412, 10.227], [3.978, 0.544, 7.366], [3.627, 3.347, 5.99], [0.116, 6.778, 8.975], [0.154, 3.449, 10.752], [5.976, 8.555, 7.303], [4.214, 4.76, 5.392], [7.401, 4.099, 7.502], [0.538, 2.316, 14.336], [8.084, 4.468, 9.996], [4.655, 3.47, 11.396], [6.701, 3.166, 14.832], [1.055, 4.371, 9.806], [9.455, 0.127, 11.185], [3.112, 7.451, 11.386], [0.892, 9.51, 9.298], [5.44, 3.113, 15.919], [4.566, 9.791, 5.227], [4.319, 6.324, 5.887], [5.758, 3.869, 13.662], [2.577, 3.951, 10.041], [6.866, 4.512, 22.086], [9.454, 2.758, 23.185], [4.203, 9.761, 23.177], [4.265, 4.645, 15.203], [9.456, 9.758, 23.182], [8.307, 1.012, 23.61], [5.457, 6.259, 21.602], [2.736, 6.261, 21.797], [1.62, 4.512, 22.089], [5.768, 6.324, 19.49], [3.975, 3.106, 18.864], [2.557, 4.553, 18.435], [9.453, 6.257, 23.184], [5.498, 4.514, 23.561], [1.414, 6.381, 18.056], [1.218, 4.539, 19.918], [0.247, 8.014, 23.551], [6.976, 7.939, 20.012], [0.319, 4.879, 13.742], [1.62, 8.012, 22.081], [3.798, 5.972, 19.162], [8.306, 4.512, 23.613], [8.817, 9.814, 15.229], [0.246, 4.507, 23.558], [8.166, 6.899, 16.417], [0.645, 9.375, 17.149], [0.062, 6.435, 19.513], [3.024, 1.341, 18.124], [1.501, 1.156, 19.795], [6.869, 8.006, 22.082], [9.182, 5.168, 18.977], [2.733, 2.764, 21.801], [6.877, 0.951, 19.945], [6.398, 5.711, 17.71], [1.542, 8.032, 19.974], [0.208, 2.754, 21.603], [6.036, 2.633, 19.204], [7.988, 6.257, 21.791], [9.493, 0.422, 19.13], [5.454, 2.77, 21.601], [6.87, 1.011, 22.083], [2.733, 9.762, 21.789], [0.712, 9.812, 19.281], [5.496, 1.013, 23.55], [8.172, 0.097, 13.658], [7.846, 9.708, 19.398], [8.307, 8.004, 23.61], [2.904, 3.352, 14.408], [7.982, 2.763, 21.796], [3.056, 8.015, 23.608], [10.119, 4.194, 16.725], [4.204, 2.763, 23.187], [5.252, 6.318, 15.337], [1.617, 1.011, 22.083], [0.311, 0.16, 10.292], [3.056, 1.01, 23.608], [9.598, 8.256, 18.971], [0.205, 9.762, 21.597], [5.497, 8.012, 23.554], [9.276, 8.543, 16.703], [8.202, 4.823, 17.194], [3.056, 4.515, 23.618], [4.205, 6.262, 23.187], [1.037, 3.981, 15.43], [5.456, 9.757, 21.594], [-0.041, 7.734, 15.142], [1.618, 2.772, 17.652], [6.463, 4.47, 20.014], [0.212, 6.257, 21.604], [2.722, 4.911, 16.4], [0.247, 1.006, 23.557], [7.979, 9.759, 21.8], [4.564, 8.271, 13.397], [7.003, 1.586, 14.595], [3.036, 7.828, 18.31], [7.539, 9.272, 17.541], [2.158, 7.242, 13.808], [10.166, 2.748, 19.179], [7.639, 3.033, 18.074], [10.146, 3.267, 12.661], [7.86, 4.1, 15.303], [0.74, 5.926, 10.226], [5.1, 1.1, 17.845], [2.747, 9.866, 18.561], [2.466, 1.388, 13.896], [6.136, 7.61, 16.541], [8.83, 6.324, 11.781], [5.738, 9.424, 15.642], [10.436, 7.238, 12.906], [1.608, 10.103, 13.929], [8.267, 3.84, 12.499], [5.214, 0.734, 15.871], [4.404, 0.498, 13.744], [3.153, 8.003, 16.375], [1.655, 8.767, 15.392]]}, "notes_on_the_results": {"known_limit": "Where our DFT code holds a lanthanide's 4f shell in the core, it uses pslibrary's PAW files with an added f projector. That projector was set by agreement with VASP, so a repeat in VASP isn't wholly independent. "}, "run_times": ["melt and quench of 2 cells with the learned potential PET-MAD, 64 runs (167 atoms): 2,367 to 5,759 s each on 4 vCPUs (AMD EPYC, Intel Xeon).", "r²SCAN relaxation in our DFT code, 127 runs (167 atoms): 127 to 958 s each on 16 vCPUs (AMD EPYC, Intel Xeon).", "HSE06 single point in our DFT code, 4 runs (167 atoms): 510 to 1,216 s each on 16 vCPUs (AMD EPYC, Intel Xeon)."]}